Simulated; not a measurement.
{"compound": "C3H12BN", "formula": "C3H12BN", "g_per_mol": 72.9, "smiles": "[BH3-][NH2+]CCC", "crystal": "The start is a measured structure (at 93 K, Gainsford and Bowden, 2009, doi:10.1107/S160053680901887X; COD 2221937). As it's used here, it's in P2_1/c and is made of molecules, with 4 C3H12BN in a primitive cell.", "method": "Plane-wave PAW DFT in VASP 6.6.1, at 520 eV, without spin–orbit coupling. rev-vdW-DF2 relaxed the crystal, with its cell and in its starting symmetry unless a mode at Γ proved clearly unstable, and the free molecule. r²SCAN-D4, r²SCAN+rVV10 and, in all but the dearest crystals, PBE0-D4 are single points on those structures. The compound is taken to stay this crystal and to evaporate whole: melting, other crystal forms, the loss of a ligand and decomposition weren't calculated, so a value doesn't show that it can be sublimed. Each molecule is in a cube that keeps it over 9 Å from its images, with a dipole correction. The crystal's k-mesh is 2×2×2 for its energies, in a primitive cell of 7.2×8.5×9.1 Å. PBE0's exact exchange is cut off at 7 Å in both phases. No larger or smaller molecule was tried in the vapour. Every method shares rev-vdW-DF2's harmonic vibrations. The crystal has no thermal expansion or disorder, which overstates the entropy of sublimation and the pressure. The gas is ideal, with one conformer and any mirror image. Above its melting point the real pressure is the liquid's, which is lower. The vibrations come from finite differences, of 0.007 Å in the gas and 0.007 Å in the crystal, in a cell of 136 atoms at one k-point, with Phonopy and no dipole–dipole correction. Imaginary modes count as real, and none as under 8 cm⁻¹. By our own approximation, each group that can turn has a weak further spring, so that its entropy tends to a free rotor's and doesn't grow without limit.", "known_errors": ["In a check against measurements, rev-vdW-DF2 met our marks for enthalpies and temperatures, but missed our mark for changes between like compounds. They're mostly halides, carbonyls, cyclopentadienyls and β-diketonates, with no amide or alkoxide. Some vibrations, single points and gases' shapes were redone after its first scores.", "On 69 measured crystals the enthalpy's mean error was 13% in rev-vdW-DF2, 13% in r²SCAN-D4, 19% in r²SCAN+rVV10 and 11% in PBE0-D4, with biases of +8%, +3%, +17% and +3%. Part of that is the measurements', as two of one compound differ by 13% on average, in the 39 that have several. In rev-vdW-DF2 the change between 92 like pairs was off by 14 kJ/mol (81% of its mean size), with the right sign in 40 of the 53 changes of 10 kJ/mol or more.", "On 29, the kelvins at which a measured pressure is reached were off by 8%, 12%, 8% and 12%, in that order of methods, and the pressures by a mean 1.0, 1.6, 1.0 and 1.7 powers of ten. For the 16 metal-organics, hypothetical packings included, log10 of the calculated pressure over the measured one averaged +1.2, +1.9, +0.1 and +2.4, and 9 M(acac)3's entropies of sublimation were 12 to 20% too high, which r²SCAN+rVV10's high enthalpies offset.", "Hypothetical packings were off by 24% in 25 enthalpies and 15% in 6 temperatures, in rev-vdW-DF2. The worst temperature, ZrBr4's, was off by -44%.", "A second DFT program, our DFT code, repeated 44 early crystals' static energies on the same structures. It differed by a mean 1.5% in r²SCAN+rVV10, but was always lower in rev-vdW-DF2: by 4 to 7% for compounds with carbon, and by up to 18% for halides.", "In small crystals, 680 eV (six tested) or finer grids (five) moved the static energies by 0.6% at most. Another 3 Å on the least vacuum and the mesh's least repeat (eleven) moved them by up to 0.3%, or 2% in SbI3. A larger cell for the vibrations moved six crystals' entropies by up to 1.6%, and their lowest optical modes by up to 7%, but in 39 whose first cell had forces of over 0.04 eV/Å it moved the entropy by up to 6%, and in 17 of those a low mode by 10 to 58%. ", "For a random 30 early molecules of over 35 atoms, a longer search of the gas's shapes, from another seed, gained at most 0.6 kJ/mol (0.3% of the static energy). "], "spin": {"net_unpaired_electrons": "0", "about": "No other spin of the crystal's own molecule was calculated."}, "sublimation": [{"change": "C3H12BN, crystal → C3H12BN, gas", "static_energy_kJ_per_mol": {"rev-vdW-DF2": 100.5, "r²SCAN-D4": 92.3, "r²SCAN+rVV10": 98.2, "PBE0-D4": 91.7, "range": "8.8 kJ/mol, 9% of their mean size"}, "enthalpy_at_298_K_kJ_per_mol": {"rev-vdW-DF2": 95.8, "r²SCAN-D4": 87.6, "r²SCAN+rVV10": 93.5, "PBE0-D4": 87.0, "range": "8.8 kJ/mol, 10% of their mean size"}, "entropy_at_298_K_and_1_bar_J_per_mol_K": 184, "zero_point_change_kJ_per_mol": -4.1}], "vapour_pressure_over_the_crystal": {"°C": [25, 75, 125, 175], "log10_Pa": {"r²SCAN-D4": [-0.7, 1.5, 3.1, 4.4], "r²SCAN+rVV10": [-1.7, 0.6, 2.3, 3.7], "PBE0-D4": [-0.6, 1.6, 3.2, 4.4]}, "K_at_which_it_is_133_Pa_(1_Torr)": {"rev-vdW-DF2": 401, "r²SCAN-D4": 366, "r²SCAN+rVV10": 391, "PBE0-D4": 363, "range": "38 K, 10% of their mean size"}}, "parts_of_the_first_static_energy_kJ_per_mol": {"parting_the_rigid_molecules_in_rev-vdW-DF2": 103.6, "their_relaxing_in_the_gas_in_rev-vdW-DF2": -3.1, "the_D4_term_of_r²SCAN-D4": 26.5, "the_D4_term_of_PBE0-D4": 44.9}, "in_rev-vdW-DF2": {"mean_bonds_Å": {"measured": {"B–N": 1.593}, "relaxed_crystal": {"B–N": 1.598}, "gas": {"B–N": 1.634}}, "crystal": {"density_g_per_cm3": 0.872, "short_contacts_between_molecules_Å": {"B···H": 2.42, "H···H": 1.8, "N···B": 3.35}, "lowest_optical_modes_at_Γ_cm-1": "29 44 50 53 58 67 69 74 76 83 84 88", "space_group": "P2_1/c", "hall_symbol": "-P 2ybc", "cell_Å_and_degrees": [9.105, 8.514, 7.24, 90.0, 98.169, 90.0], "fractional_sites": "N 0.5731 0.0239 0.2768; C 0.9679 0.8937 0.2146; C 0.8439 0.0041 0.2539; C 0.6966 0.9178 0.2435; B 0.4135 0.9428 0.2604; H 0.3246 0.0416 0.2979; H 0.4246 0.8345 0.3745; H 0.3812 0.8903 0.1028; H 0.9818 0.7960 0.3156; H 0.9423 0.8418 0.0741; H 0.0753 0.9547 0.2224; H 0.8715 0.0582 0.3934; H 0.8314 0.1010 0.1514; H 0.6655 0.8641 0.1049; H 0.7021 0.8228 0.3478; H 0.5704 0.1179 0.1860; H 0.5984 0.0727 0.4086"}, "gas": {"C3H12BN": {"search": "The learned potential OrbMol-v2 relaxed 24 shaken starts, with any groups turned, and no other isomer tried. DFT relaxed the shape that it has in the crystal's start, and the potential's lowest. They ended within 0.3 kJ/mol.", "dipole_D": 5.79, "symmetry_within_0.3_Å": {"symmetry_number": 1}, "lowest_modes_cm-1": "86 111 167 215 237 350 389 639 720 735 842 842", "structure_Å": "N -0.398 0.755 1.023; C 1.265 -1.505 -1.637; C 1.129 -0.717 -0.335; C -0.223 -0.024 -0.233; B -1.838 1.514 1.169; H -2.676 0.630 1.133; H -1.901 2.277 0.219; H -1.792 2.090 2.243; H 0.488 -2.281 -1.714; H 1.165 -0.844 -2.512; H 2.243 -2.002 -1.702; H 1.261 -1.396 0.527; H 1.935 0.036 -0.268; H -0.378 0.683 -1.062; H -1.052 -0.748 -0.267; H 0.350 1.456 1.092; H -0.275 0.131 1.828"}}}, "run_times": ["r²SCAN single point on a molecule, to choose its spin, in VASP (17 atoms): 65 s on 16 vCPUs (Intel Xeon).", "rev-vdW-DF2 relaxation of a crystal and its cell in VASP (68 atoms): 125 s on 16 vCPUs (AMD EPYC).", "rev-vdW-DF2 force constants of a crystal by finite differences in VASP (136 atoms): 2,635 s on 16 vCPUs (Intel Xeon).", "phonons and free energies from the force constants, in Phonopy (68 atoms): 3 s on 4 vCPUs (Intel Xeon).", "single points on a crystal, up to r²SCAN+rVV10, in VASP (68 atoms): 105 s on 16 vCPUs (AMD EPYC).", "single points on a crystal, up to PBE0, in VASP (68 atoms): 243 s on 16 vCPUs (Intel Xeon).", "rev-vdW-DF2 single point on a molecule in its crystal's shape, in VASP (17 atoms): 58 s on 16 vCPUs (AMD EPYC).", "a search of a molecule's shapes, with the learned potential OrbMol-v2 (17 atoms): 30 s on 8 vCPUs (AMD EPYC).", "rev-vdW-DF2 relaxation of a molecule in VASP, 2 runs (17 atoms): 140 to 151 s each on 16 vCPUs (AMD EPYC, Intel Xeon).", "rev-vdW-DF2 force constants of a molecule by finite differences in VASP (17 atoms): 1,688 s on 16 vCPUs (AMD EPYC).", "single points on a molecule, up to r²SCAN+rVV10, in VASP (17 atoms): 160 s on 16 vCPUs (AMD EPYC).", "single points on a molecule, up to PBE0, in VASP (17 atoms): 78 s on 16 vCPUs (AMD EPYC)."]}